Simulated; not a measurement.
{"material": "NbIr₃ on ZnS(110)", "family": "metallic compounds on III–V and II–VI semiconductors", "design": {"semiconductor": "ZnS", "face": "(110)", "contact": "NbIr3"}, "name": "NbIr₃ on ZnS(110)", "semiconductor": "ZnS", "semiconductor_face": "(110)", "contact": "NbIr3", "contact_structure": "relaxed from COD 1538111", "contact_space_group": "Pm-3m", "spin": "none, so any magnetic order is left out", "terminating_element": null, "segregated_element": null, "method": "Periodic cells of alternating semiconductor and contact, each with two interfaces and its own orientation of the contact, which takes the strain. The learned potential PET-MAD chose each cell's endings and arrangement. Our DFT code then relaxed all but the semiconductor's middle in r²SCAN (PAW, 480 eV). A barrier joins r²SCAN's Fermi level to the bulk's HSE06 band edges through the electrostatic potential in that middle, with spin–orbit coupling in the valence edge. It and the interface energy are means of the cell's two interfaces. The interface energy is against the bulk semiconductor and the strained contact, whose strain energy is the learned potential's, at the chemical potentials given, and against the pure element for any added atoms. A relaxation has settled once its forces are under 0.12 eV/Å and the next step promises under 0.03 eV, or once they are under 0.35 eV/Å and two steps have gained under 0.03 eV.", "check_against_measurements": {"summary": "This method failed its comparison with measurements on such contacts. Against 47 published barriers of cleanly laid contacts on III–V crystals, nearly all pure metals and two on an antimony-covered face, it was 0.30 eV off (root mean square), and 0.19 eV too low on average. The difference between two contacts on one crystal was 0.22 eV off, which is worse than the 0.17 eV of predicting none, though the difference between two semiconductors under one metal did beat that. These compounds, the ordered alloys and interface energies are unchecked. So these values are this method's, and aren't known to be a real contact's.", "properties": {}}, "notes": ["every interface is clean and at 0 K; the search lets the outer 3 to 4 Å of each crystal mix, which for a reactive metal can take up most or all of the contact, as that may be only 11 Å thick", "the search is short and can miss the lowest arrangement, and the barriers have no image lowering or band bending", "the k-mesh is shifted to leave out the zone's centre, so states at a band's very edge aren't sampled; a negative barrier means that the Fermi level lies in the band, and its size is rough", "VASP supplied the band edges' small steps from the k-mesh to the true extrema, and the spin–orbit shift", "the comparison with measurements above has no II–VI crystal; in a separate one, electron barriers on ZnS, ZnTe and CdTe were nearly 0.4 eV too low"], "caution": "Some of these results are doubtful; see the notes after them.", "electron_barrier_eV": 1.43, "hole_barrier_eV": 1.93, "hse06_band_gap_eV": 3.36, "interface_energy_J_per_m2": 1.9, "values_are": "means over the cells", "cells_without_a_result": 0, "barrier_standard_error_eV": 0.2, "barrier_standard_error_is": "from these cells' scatter", "chemical_potentials_against_the_elements_eV": {"Zn": -0.98, "S": -0.98, "Nb": -1.35, "Ir": -0.45}, "cells": [{"contact_face": "(110)", "contact_strains_percent": [-2.3, -2.3], "area_angstrom2": 41.1, "formula": "Ir24Nb10S28Zn24", "electron_barrier_eV": 1.04, "hole_barrier_eV": 2.32, "interface_energy_J_per_m2": 1.73, "rough_electron_barriers_at_the_semiconductors_upper_and_lower_faces_from_the_field_in_its_middle_eV": [1.26, 0.82], "k_mesh": [4, 4, 1], "largest_force_eV_per_angstrom": 0.053, "relaxation_settled": true, "thickest_mixed_layer_angstrom": 0.0, "contact_atoms": 34, "contact_atoms_over_3.6_angstrom_from_the_semiconductors": 20, "structure_from_the_learned_potential": {"lattice_angstrom": [[3.81, 5.388, 0.0], [-3.81, 5.388, 0.0], [-1.907, -0.591, 37.305]], "species": ["Nb", "Ir", "Nb", "Ir", "Ir", "Ir", "Ir", "Ir", "Ir", "Nb", "Nb", "S", "S", "S", "S", "Zn", "Zn", "Zn", "S", "S", "Zn", "Zn", "Zn", "S", "S", "S", "S", "Zn", "Zn", "S", "S", "Zn", "Zn", "S", "S", "Zn", "Zn", "S", "S", "Zn", "Zn", "S", "S", "Zn", "Zn", "S", "S", "Zn", "Zn", "S", "S", "Zn", "Zn", "S", "S", "Zn", "Zn", "Zn", "Zn", "S", "S", "S", "S", "Nb", "Nb", "Ir", "Ir", "Ir", "Ir", "Ir", "Ir", "Ir", "Nb", "Nb", "Ir", "Ir", "Ir", "Ir", "Nb", "Nb", "Ir", "Ir", "Ir", "Ir", "Ir", "Ir"], "cartesian_positions_angstrom": [[-0.005, 0.322, -16.92], [-0.005, 2.99, -16.869], [-0.003, 5.701, -16.838], [-0.004, 8.393, -16.826], [-1.987, 7.061, -15.462], [1.976, 7.062, -15.46], [-1.93, 4.352, -15.443], [1.922, 4.352, -15.446], [-0.003, 5.751, -14.18], [-0.003, 3.158, -14.075], [-0.002, 10.495, -13.941], [-2.0, 6.747, -13.115], [1.997, 6.743, -13.114], [0.003, 9.493, -11.548], [0.002, 4.032, -11.498], [1.881, 8.185, -11.278], [-1.874, 8.188, -11.276], [0.002, 10.806, -9.57], [-1.89, 6.732, -9.497], [1.895, 6.732, -9.498], [0.002, 5.394, -9.555], [-1.897, 8.088, -7.589], [1.902, 8.088, -7.589], [0.002, 9.445, -7.662], [0.002, 4.041, -7.652], [-1.902, 6.731, -5.714], [1.903, 6.731, -5.714], [-3.809, 5.384, -5.712], [0.001, 5.379, -5.713], [0.0, 9.429, -3.81], [0.0, 4.041, -3.81], [1.905, 2.694, -3.81], [1.905, 8.082, -3.81], [-1.905, 6.735, -1.905], [1.905, 6.735, -1.905], [0.0, 0.0, -1.905], [0.0, 5.388, -1.905], [0.0, 9.429, 0.0], [0.0, 4.041, 0.0], [-1.905, 8.082, 0.0], [-1.905, 2.694, 0.0], [-1.905, 6.735, 1.905], [1.905, 6.735, 1.905], [-3.81, 5.388, 1.905], [0.0, 5.388, 1.905], [0.0, 9.429, 3.81], [0.0, 4.041, 3.81], [1.905, 2.694, 3.81], [-1.905, 2.694, 3.81], [-1.905, 6.735, 5.755], [1.905, 6.752, 5.734], [-3.817, 5.394, 5.693], [0.008, 5.394, 5.693], [0.025, 4.038, 7.601], [-0.028, 9.425, 7.6], [1.904, 8.132, 7.616], [-1.907, 8.045, 7.697], [0.026, 5.446, 9.439], [-0.024, 10.831, 9.438], [1.905, 6.819, 9.561], [-1.906, 6.671, 9.655], [-0.058, 9.135, 11.103], [0.05, 3.748, 11.105], [1.9, 7.737, 12.023], [-1.91, 7.614, 12.091], [1.899, 5.089, 12.264], [0.012, 6.45, 13.456], [-0.023, 1.062, 13.457], [0.008, 9.141, 13.468], [-0.018, 3.754, 13.47], [-1.91, 7.809, 14.84], [1.9, 7.832, 14.838], [-1.91, 5.138, 14.83], [1.901, 5.132, 14.925], [-0.016, 6.475, 16.26], [0.004, 1.087, 16.26], [-0.004, 3.775, 16.244], [-0.01, 9.163, 16.244], [1.9, 7.813, 17.645], [-1.911, 7.813, 17.711], [-1.912, 5.117, 17.632], [1.898, 5.118, 17.668], [-0.019, 3.759, 19.038], [0.005, 9.146, 19.038], [-0.008, 1.07, 19.065], [-0.006, 6.459, 19.063]]}, "structure_relaxed_in_r2scan": {"lattice_angstrom": [[3.81, 5.388, 0.0], [-3.81, 5.388, 0.0], [-1.907, -0.596, 37.309]], "species": ["Nb", "Ir", "Nb", "Ir", "Ir", "Ir", "Ir", "Ir", "Ir", "Nb", "Nb", "S", "S", "S", "S", "Zn", "Zn", "Zn", "S", "S", "Zn", "Zn", "Zn", "S", "S", "S", "S", "Zn", "Zn", "S", "S", "Zn", "Zn", "S", "S", "Zn", "Zn", "S", "S", "Zn", "Zn", "S", "S", "Zn", "Zn", "S", "S", "Zn", "Zn", "S", "S", "Zn", "Zn", "S", "S", "Zn", "Zn", "Zn", "Zn", "S", "S", "S", "S", "Nb", "Nb", "Ir", "Ir", "Ir", "Ir", "Ir", "Ir", "Ir", "Nb", "Nb", "Ir", "Ir", "Ir", "Ir", "Nb", "Nb", "Ir", "Ir", "Ir", "Ir", "Ir", "Ir"], "cartesian_positions_angstrom": [[-0.002, 0.332, -16.93], [-0.002, 3.006, -16.863], [-0.002, 5.711, -16.819], [-0.002, 8.417, -16.839], [-1.995, 7.057, -15.463], [1.992, 7.057, -15.463], [-1.928, 4.346, -15.426], [1.924, 4.346, -15.426], [-0.002, 5.767, -14.157], [-0.002, 3.192, -14.081], [-0.002, 10.42, -13.929], [-1.996, 6.732, -13.142], [1.993, 6.732, -13.142], [-0.0, 9.469, -11.509], [-0.0, 4.049, -11.472], [1.899, 8.17, -11.299], [-1.899, 8.17, -11.299], [0.0, 10.794, -9.566], [-1.896, 6.728, -9.494], [1.896, 6.728, -9.494], [0.0, 5.389, -9.548], [-1.902, 8.083, -7.596], [1.902, 8.083, -7.596], [0.0, 9.437, -7.648], [0.0, 4.037, -7.634], [-1.904, 6.73, -5.708], [1.904, 6.73, -5.708], [-3.81, 5.38, -5.722], [0.0, 5.379, -5.719], [0.0, 9.429, -3.81], [0.0, 4.041, -3.81], [1.905, 2.694, -3.81], [1.905, 8.082, -3.81], [-1.905, 6.735, -1.905], [1.905, 6.735, -1.905], [0.0, 0.0, -1.905], [0.0, 5.388, -1.905], [0.0, 9.429, 0.0], [0.0, 4.041, 0.0], [-1.905, 8.082, 0.0], [-1.905, 2.694, 0.0], [-1.905, 6.735, 1.905], [1.905, 6.735, 1.905], [-3.81, 5.388, 1.905], [0.0, 5.388, 1.905], [0.0, 9.429, 3.81], [0.0, 4.041, 3.81], [1.905, 2.694, 3.81], [-1.905, 2.694, 3.81], [-1.905, 6.732, 5.736], [1.904, 6.75, 5.715], [-3.819, 5.394, 5.707], [0.008, 5.394, 5.707], [0.024, 4.032, 7.594], [-0.026, 9.42, 7.594], [1.904, 8.123, 7.619], [-1.906, 8.037, 7.697], [0.027, 5.445, 9.451], [-0.03, 10.833, 9.451], [1.903, 6.8, 9.526], [-1.907, 6.671, 9.633], [-0.046, 9.145, 11.114], [0.04, 3.756, 11.114], [1.902, 7.758, 12.007], [-1.908, 7.679, 12.075], [1.902, 5.124, 12.275], [0.008, 6.47, 13.454], [-0.015, 1.082, 13.454], [0.008, 9.154, 13.465], [-0.014, 3.766, 13.465], [-1.908, 7.794, 14.82], [1.902, 7.843, 14.828], [-1.908, 5.154, 14.85], [1.902, 5.144, 14.899], [-0.008, 6.482, 16.285], [0.001, 1.094, 16.285], [0.003, 3.782, 16.257], [-0.01, 9.17, 16.257], [1.902, 7.818, 17.639], [-1.908, 7.82, 17.712], [-1.908, 5.129, 17.624], [1.902, 5.119, 17.665], [-0.025, 3.768, 19.038], [0.018, 9.156, 19.038], [-0.011, 1.082, 19.066], [0.004, 6.47, 19.065]]}}, {"contact_face": "(100)", "contact_strains_percent": [3.6, -2.3], "area_angstrom2": 61.6, "formula": "Ir40Nb16S44Zn39", "electron_barrier_eV": 1.52, "hole_barrier_eV": 1.84, "interface_energy_J_per_m2": 1.85, "rough_electron_barriers_at_the_semiconductors_upper_and_lower_faces_from_the_field_in_its_middle_eV": [1.67, 1.37], "k_mesh": [6, 2, 1], "largest_force_eV_per_angstrom": 0.081, "relaxation_settled": true, "thickest_mixed_layer_angstrom": 0.0, "contact_atoms": 56, "contact_atoms_over_3.6_angstrom_from_the_semiconductors": 37, "structure_from_the_learned_potential": {"lattice_angstrom": [[0.0, 5.388, 0.0], [-11.43, 0.0, 0.0], [0.614, 0.157, 40.88]], "species": ["Ir", "Ir", "Ir", "Ir", "Ir", "Ir", "Ir", "Ir", "Ir", "Nb", "Nb", "Nb", "Ir", "Nb", "Ir", "Ir", "S", "S", "Zn", "Zn", "S", "S", "S", "Zn", "Zn", "S", "S", "Zn", "S", "S", "S", "Zn", "Zn", "Zn", "Zn", "Zn", "Zn", "S", "S", "S", "S", "S", "S", "Zn", "Zn", "Zn", "S", "S", "S", "Zn", "Zn", "Zn", "S", "S", "S", "Zn", "Zn", "Zn", "S", "S", "S", "Zn", "Zn", "Zn", "S", "S", "S", "Zn", "Zn", "Zn", "S", "S", "S", "Zn", "Zn", "Zn", "S", "S", "S", "Zn", "Zn", "Zn", "S", "S", "S", "Zn", "Zn", "Zn", "Zn", "S", "Zn", "Zn", "S", "S", "Zn", "S", "S", "S", "S", "Nb", "Nb", "Nb", "Ir", "Nb", "Ir", "Ir", "Ir", "Ir", "Ir", "Ir", "Ir", "Ir", "Ir", "Ir", "Ir", "Nb", "Nb", "Nb", "Nb", "Ir", "Ir", "Ir", "Ir", "Ir", "Ir", "Ir", "Ir", "Ir", "Ir", "Ir", "Ir", "Nb", "Nb", "Nb", "Nb", "Ir", "Ir", "Ir", "Ir"], "cartesian_positions_angstrom": [[-1.524, 1.954, -17.494], [-1.492, 4.623, -17.456], [-10.063, 4.58, -17.42], [-4.373, 4.638, -17.411], [-10.071, 1.889, -17.403], [-4.337, 1.952, -17.393], [-7.223, 4.581, -17.345], [-7.208, 1.898, -17.332], [-0.105, 3.272, -15.598], [-0.129, 0.613, -15.604], [-5.739, 0.619, -15.574], [-2.911, 3.288, -15.579], [-2.853, 0.56, -15.56], [-8.703, 3.15, -15.48], [-8.677, 0.456, -15.433], [-5.715, 3.34, -15.362], [-10.286, 4.606, -14.074], [-1.577, 1.94, -13.934], [-4.116, 4.92, -13.591], [-7.161, 4.673, -13.594], [-5.442, 1.814, -13.477], [-8.674, 1.845, -13.469], [-3.818, 4.085, -11.462], [-1.866, 2.797, -11.373], [-9.57, 2.742, -11.396], [-7.605, 4.104, -11.402], [-0.016, 4.041, -11.41], [-5.739, 2.752, -11.312], [-1.903, 1.342, -9.578], [-9.535, 1.347, -9.542], [-5.7, 1.353, -9.511], [0.002, 5.342, -9.538], [-3.794, 5.408, -9.522], [-7.625, 5.439, -9.498], [-1.894, 2.687, -7.641], [-9.536, 2.697, -7.627], [-5.712, 2.714, -7.596], [-3.801, 4.045, -7.638], [-7.622, 4.048, -7.629], [-0.004, 4.048, -7.6], [-1.906, 1.352, -5.727], [-9.523, 1.351, -5.721], [-5.713, 1.345, -5.718], [-11.43, 0.006, -5.7], [-7.624, -0.0, -5.707], [-3.803, -0.002, -5.71], [-11.43, 4.041, -3.81], [-7.62, 4.041, -3.81], [-3.81, 4.041, -3.81], [-9.525, 2.694, -3.81], [-5.715, 2.694, -3.81], [-1.905, 2.694, -3.81], [-9.525, 1.347, -1.905], [-5.715, 1.347, -1.905], [-1.905, 1.347, -1.905], [-7.62, 0.0, -1.905], [-3.81, 0.0, -1.905], [-11.43, 0.0, -1.905], [-7.62, 4.041, 0.0], [-3.81, 4.041, 0.0], [-11.43, 4.041, 0.0], [-5.715, 2.694, 0.0], [-1.905, 2.694, 0.0], [-9.525, 2.694, 0.0], [-5.715, 1.347, 1.905], [-1.905, 1.347, 1.905], [-9.525, 1.347, 1.905], [-3.81, 0.0, 1.905], [-11.43, 0.0, 1.905], [-7.62, 0.0, 1.905], [-3.81, 4.041, 3.81], [-11.43, 4.041, 3.81], [-7.62, 4.041, 3.81], [-1.905, 2.694, 3.81], [-9.525, 2.694, 3.81], [-5.715, 2.694, 3.81], [-1.883, 1.354, 5.729], [-9.537, 1.36, 5.759], [-5.722, 1.327, 5.657], [-11.43, -0.018, 5.74], [-7.638, -0.006, 5.731], [-3.788, 0.01, 5.691], [-3.765, 3.997, 7.559], [-7.652, 4.04, 7.668], [-0.008, 4.059, 7.702], [-5.725, 2.72, 7.525], [-9.552, 2.712, 7.674], [-1.866, 2.635, 7.701], [-3.74, 0.271, 9.109], [-5.673, 1.35, 9.306], [-7.563, 0.15, 9.439], [-0.11, 5.477, 9.538], [-9.556, 1.355, 9.624], [-1.92, 1.451, 9.684], [-9.539, 2.02, 11.825], [-0.289, 4.477, 11.881], [-7.335, 5.12, 11.88], [-5.952, 2.502, 11.974], [-3.667, 4.878, 12.32], [-5.568, 0.669, 13.476], [-1.965, 3.444, 13.535], [-7.676, 3.368, 13.559], [-10.702, 3.314, 13.692], [-11.122, 0.664, 13.758], [-8.294, 0.716, 13.756], [-2.436, 0.855, 13.827], [-4.944, 3.384, 13.844], [-6.61, 4.729, 15.611], [-6.585, 2.032, 15.617], [-0.928, 4.751, 15.652], [-0.876, 2.083, 15.676], [-9.492, 4.748, 15.656], [-9.465, 2.07, 15.688], [-3.715, 4.768, 15.709], [-3.731, 2.072, 15.766], [-8.074, 3.399, 17.596], [-5.11, 0.716, 17.594], [-2.389, 3.421, 17.637], [-10.813, 0.73, 17.599], [-7.984, 0.698, 17.592], [-5.225, 3.41, 17.601], [-2.255, 0.728, 17.637], [-10.92, 3.427, 17.627], [-6.604, 4.76, 19.573], [-3.766, 2.065, 19.572], [-0.876, 4.769, 19.574], [-9.444, 2.07, 19.559], [-9.43, 4.762, 19.57], [-6.601, 2.065, 19.552], [-3.769, 4.765, 19.566], [-0.876, 2.071, 19.571], [-7.992, 3.422, 21.471], [-5.213, 0.713, 21.494], [-2.303, 3.421, 21.428], [-10.887, 0.719, 21.447], [-8.019, 0.723, 21.535], [-5.184, 3.407, 21.531], [-2.344, 0.721, 21.495], [-10.855, 3.418, 21.492]]}, "structure_relaxed_in_r2scan": {"lattice_angstrom": [[0.0, 5.388, 0.0], [-11.43, 0.0, 0.0], [0.617, 0.155, 40.859]], "species": ["Ir", "Ir", "Ir", "Ir", "Ir", "Ir", "Ir", "Ir", "Ir", "Nb", "Nb", "Nb", "Ir", "Nb", "Ir", "Ir", "S", "S", "Zn", "Zn", "S", "S", "S", "Zn", "Zn", "S", "S", "Zn", "S", "S", "S", "Zn", "Zn", "Zn", "Zn", "Zn", "Zn", "S", "S", "S", "S", "S", "S", "Zn", "Zn", "Zn", "S", "S", "S", "Zn", "Zn", "Zn", "S", "S", "S", "Zn", "Zn", "Zn", "S", "S", "S", "Zn", "Zn", "Zn", "S", "S", "S", "Zn", "Zn", "Zn", "S", "S", "S", "Zn", "Zn", "Zn", "S", "S", "S", "Zn", "Zn", "Zn", "S", "S", "S", "Zn", "Zn", "Zn", "Zn", "S", "Zn", "Zn", "S", "S", "Zn", "S", "S", "S", "S", "Nb", "Nb", "Nb", "Ir", "Nb", "Ir", "Ir", "Ir", "Ir", "Ir", "Ir", "Ir", "Ir", "Ir", "Ir", "Ir", "Nb", "Nb", "Nb", "Nb", "Ir", "Ir", "Ir", "Ir", "Ir", "Ir", "Ir", "Ir", "Ir", "Ir", "Ir", "Ir", "Nb", "Nb", "Nb", "Nb", "Ir", "Ir", "Ir", "Ir"], "cartesian_positions_angstrom": [[-1.514, 1.948, -17.489], [-1.5, 4.626, -17.443], [-10.067, 4.592, -17.42], [-4.368, 4.632, -17.404], [-10.057, 1.893, -17.4], [-4.358, 1.951, -17.382], [-7.211, 4.576, -17.335], [-7.229, 1.902, -17.328], [-0.097, 3.273, -15.591], [-0.15, 0.594, -15.591], [-5.75, 0.603, -15.571], [-2.917, 3.3, -15.586], [-2.857, 0.574, -15.57], [-8.712, 3.15, -15.465], [-8.683, 0.457, -15.431], [-5.707, 3.32, -15.36], [-10.291, 4.623, -14.063], [-1.593, 1.964, -13.954], [-4.119, 4.938, -13.588], [-7.14, 4.69, -13.576], [-5.452, 1.765, -13.457], [-8.64, 1.866, -13.454], [-3.822, 4.08, -11.466], [-1.879, 2.801, -11.356], [-9.578, 2.751, -11.402], [-7.601, 4.109, -11.393], [-0.026, 4.04, -11.399], [-5.746, 2.74, -11.315], [-1.912, 1.332, -9.567], [-9.537, 1.35, -9.54], [-5.701, 1.353, -9.498], [0.002, 5.346, -9.536], [-3.804, 5.4, -9.529], [-7.626, 5.444, -9.496], [-1.897, 2.686, -7.645], [-9.538, 2.698, -7.632], [-5.715, 2.716, -7.595], [-3.803, 4.044, -7.635], [-7.625, 4.048, -7.624], [-0.007, 4.046, -7.597], [-1.908, 1.353, -5.727], [-9.525, 1.353, -5.721], [-5.714, 1.344, -5.716], [-11.431, 0.006, -5.704], [-7.626, 0.001, -5.711], [-3.804, -0.001, -5.716], [-11.43, 4.041, -3.81], [-7.62, 4.041, -3.81], [-3.81, 4.041, -3.81], [-9.525, 2.694, -3.81], [-5.715, 2.694, -3.81], [-1.905, 2.694, -3.81], [-9.525, 1.347, -1.905], [-5.715, 1.347, -1.905], [-1.905, 1.347, -1.905], [-7.62, 0.0, -1.905], [-3.81, 0.0, -1.905], [-11.43, 0.0, -1.905], [-7.62, 4.041, 0.0], [-3.81, 4.041, 0.0], [-11.43, 4.041, 0.0], [-5.715, 2.694, 0.0], [-1.905, 2.694, 0.0], [-9.525, 2.694, 0.0], [-5.715, 1.347, 1.905], [-1.905, 1.347, 1.905], [-9.525, 1.347, 1.905], [-3.81, 0.0, 1.905], [-11.43, 0.0, 1.905], [-7.62, 0.0, 1.905], [-3.81, 4.041, 3.81], [-11.43, 4.041, 3.81], [-7.62, 4.041, 3.81], [-1.905, 2.694, 3.81], [-9.525, 2.694, 3.81], [-5.715, 2.694, 3.81], [-1.887, 1.352, 5.726], [-9.537, 1.356, 5.752], [-5.718, 1.33, 5.659], [-11.434, -0.016, 5.74], [-7.632, -0.002, 5.732], [-3.791, 0.006, 5.702], [-3.758, 3.995, 7.572], [-7.651, 4.032, 7.657], [-0.012, 4.05, 7.691], [-5.715, 2.726, 7.536], [-9.553, 2.713, 7.666], [-1.87, 2.616, 7.71], [-3.728, 0.242, 9.16], [-5.67, 1.323, 9.293], [-7.58, 0.162, 9.412], [-0.114, 5.457, 9.536], [-9.569, 1.362, 9.618], [-1.912, 1.444, 9.696], [-9.53, 2.003, 11.818], [-0.282, 4.411, 11.871], [-7.343, 5.193, 11.876], [-5.907, 2.584, 11.935], [-3.667, 4.886, 12.321], [-5.564, 0.75, 13.435], [-1.967, 3.415, 13.512], [-7.662, 3.445, 13.518], [-10.73, 3.251, 13.675], [-11.157, 0.626, 13.725], [-8.234, 0.808, 13.767], [-2.435, 0.831, 13.825], [-4.96, 3.449, 13.843], [-6.645, 4.746, 15.628], [-6.559, 2.05, 15.63], [-0.917, 4.743, 15.673], [-0.883, 2.079, 15.671], [-9.495, 4.758, 15.615], [-9.466, 2.074, 15.694], [-3.711, 4.76, 15.726], [-3.732, 2.066, 15.752], [-8.078, 3.406, 17.562], [-5.119, 0.725, 17.569], [-2.387, 3.411, 17.61], [-10.817, 0.729, 17.559], [-7.998, 0.715, 17.585], [-5.215, 3.419, 17.596], [-2.272, 0.724, 17.636], [-10.919, 3.428, 17.616], [-6.604, 4.76, 19.565], [-3.767, 2.068, 19.561], [-0.873, 4.77, 19.565], [-9.441, 2.068, 19.553], [-9.431, 4.763, 19.55], [-6.61, 2.066, 19.546], [-3.776, 4.768, 19.561], [-0.881, 2.074, 19.563], [-8.002, 3.417, 21.453], [-5.211, 0.713, 21.48], [-2.309, 3.422, 21.419], [-10.889, 0.721, 21.431], [-8.024, 0.716, 21.517], [-5.189, 3.412, 21.511], [-2.34, 0.728, 21.476], [-10.856, 3.425, 21.477]]}}, {"contact_face": "(110)", "contact_strains_percent": [-2.3, -2.3], "area_angstrom2": 61.6, "formula": "Ir39Nb15S40Zn36", "electron_barrier_eV": 1.72, "hole_barrier_eV": 1.64, "interface_energy_J_per_m2": 2.13, "rough_electron_barriers_at_the_semiconductors_upper_and_lower_faces_from_the_field_in_its_middle_eV": [1.9, 1.53], "k_mesh": [4, 4, 1], "largest_force_eV_per_angstrom": 0.058, "relaxation_settled": true, "thickest_mixed_layer_angstrom": 0.5, "contact_atoms": 54, "contact_atoms_over_3.6_angstrom_from_the_semiconductors": 30, "structure_from_the_learned_potential": {"lattice_angstrom": [[3.81, 5.388, 0.0], [-7.62, 5.388, 0.0], [3.404, -1.938, 37.401]], "species": ["Nb", "Nb", "Nb", "Ir", "Ir", "Ir", "Ir", "Ir", "Ir", "Ir", "Ir", "Ir", "Ir", "Ir", "Nb", "Ir", "Nb", "Nb", "S", "Zn", "Zn", "S", "S", "S", "S", "S", "Zn", "Zn", "Zn", "Zn", "Zn", "Zn", "S", "S", "S", "S", "S", "S", "Zn", "Zn", "Zn", "S", "S", "S", "Zn", "Zn", "Zn", "S", "S", "S", "Zn", "Zn", "Zn", "S", "S", "S", "Zn", "Zn", "Zn", "S", "S", "S", "Zn", "Zn", "Zn", "S", "S", "S", "Zn", "Zn", "Zn", "S", "S", "S", "Zn", "Zn", "Zn", "S", "S", "S", "Zn", "Zn", "Zn", "Zn", "Zn", "S", "Zn", "S", "S", "S", "S", "S", "Zn", "Nb", "S", "Ir", "Nb", "Nb", "Ir", "Ir", "Ir", "Ir", "Ir", "Ir", "Ir", "Ir", "Nb", "Ir", "Ir", "Nb", "Ir", "Nb", "Ir", "Ir", "Ir", "Ir", "Ir", "Ir", "Nb", "Nb", "Nb", "Ir", "Ir", "Ir", "Ir", "Ir", "Ir", "Ir", "Ir", "Ir"], "cartesian_positions_angstrom": [[-5.297, 6.473, -15.984], [-0.179, 8.235, -15.942], [1.054, 4.673, -15.899], [3.594, 5.564, -15.916], [-1.446, 3.76, -15.905], [-2.739, 7.349, -15.901], [-3.379, 5.107, -14.663], [-2.107, 9.588, -14.612], [0.461, 2.386, -14.502], [-4.648, 8.691, -14.523], [-0.865, 6.052, -14.456], [1.748, 6.908, -14.404], [-5.222, 6.412, -13.261], [-0.243, 8.305, -13.215], [-1.526, 3.864, -13.186], [1.113, 4.661, -13.166], [3.722, 5.453, -13.158], [-2.737, 7.513, -12.981], [-3.711, 4.952, -11.919], [1.244, 6.841, -11.766], [-5.545, 8.185, -11.489], [-3.46, 9.351, -11.232], [-0.104, 3.932, -11.219], [-1.86, 6.833, -9.67], [-5.696, 6.842, -9.517], [1.886, 6.612, -9.543], [-3.754, 5.567, -9.489], [-3.721, 10.823, -9.396], [-0.121, 5.4, -9.343], [-1.896, 8.062, -7.718], [-1.944, 2.676, -7.672], [-5.7, 8.113, -7.581], [-3.81, 4.068, -7.712], [-3.786, 9.438, -7.562], [-0.031, 3.994, -7.54], [-1.908, 6.759, -5.75], [-5.697, 6.729, -5.707], [-1.922, 1.354, -5.737], [-3.79, 5.372, -5.741], [-7.619, 5.414, -5.682], [-0.022, 5.402, -5.686], [-3.81, 4.041, -3.81], [-3.81, 9.429, -3.81], [0.0, 4.041, -3.81], [-1.905, 8.082, -3.81], [-5.715, 8.082, -3.81], [-1.905, 2.694, -3.81], [-1.905, 6.735, -1.905], [-5.715, 6.735, -1.905], [-1.905, 1.347, -1.905], [-3.81, 5.388, -1.905], [-3.81, 10.776, -1.905], [0.0, 5.388, -1.905], [-3.81, 4.041, 0.0], [-3.81, 9.429, 0.0], [0.0, 4.041, 0.0], [-1.905, 8.082, 0.0], [-5.715, 8.082, 0.0], [-1.905, 2.694, 0.0], [-1.905, 6.735, 1.905], [-5.715, 6.735, 1.905], [-1.905, 1.347, 1.905], [-3.81, 5.388, 1.905], [-7.62, 5.388, 1.905], [0.0, 5.388, 1.905], [-3.81, 4.041, 3.81], [-3.81, 9.429, 3.81], [0.0, 4.041, 3.81], [-1.905, 8.082, 3.81], [-5.715, 8.082, 3.81], [-1.905, 2.694, 3.81], [-1.901, 6.741, 5.716], [-5.711, 6.748, 5.758], [-1.909, 1.35, 5.714], [-3.812, 5.402, 5.699], [-7.623, 5.391, 5.731], [0.009, 5.391, 5.694], [-0.002, 3.976, 7.538], [-3.815, 4.063, 7.598], [-3.802, 9.448, 7.673], [-1.901, 8.141, 7.586], [-5.7, 8.066, 7.711], [-1.926, 2.648, 7.676], [0.091, 5.458, 9.265], [-3.86, 5.455, 9.454], [-1.882, 6.686, 9.416], [-3.819, 10.901, 9.49], [1.912, 6.763, 9.577], [-5.719, 6.861, 9.749], [-3.268, 3.854, 11.134], [-0.078, 4.124, 11.277], [-4.247, 9.8, 11.68], [-1.846, 6.723, 11.698], [1.655, 2.678, 12.306], [-5.266, 5.854, 12.72], [-1.801, 4.461, 12.929], [-4.452, 3.575, 13.135], [0.806, 5.437, 13.151], [-3.234, 8.182, 13.16], [-0.52, 0.937, 13.194], [-1.22, 6.736, 14.362], [0.062, 3.169, 14.452], [-2.478, 2.277, 14.449], [-3.75, 5.871, 14.507], [2.565, 4.068, 14.593], [-6.319, 4.954, 14.621], [-1.864, 4.512, 15.799], [-4.397, 3.597, 15.882], [0.653, 5.436, 15.884], [-3.13, 8.104, 15.904], [-5.677, 7.214, 15.913], [-0.601, 0.95, 15.903], [-3.753, 5.843, 17.267], [2.568, 4.086, 17.307], [-2.506, 2.281, 17.286], [-1.227, 6.756, 17.278], [-6.31, 4.958, 17.308], [0.033, 3.194, 17.288], [-5.677, 7.213, 18.624], [0.668, 5.422, 18.696], [-4.409, 3.623, 18.68], [-3.142, 8.111, 18.692], [-0.598, 0.93, 18.687], [-1.868, 4.519, 18.665], [-6.312, 4.971, 20.101], [0.049, 3.163, 20.064], [-1.24, 6.774, 20.067], [-3.787, 5.873, 20.074], [2.578, 4.059, 20.083], [-2.508, 2.273, 20.06]]}, "structure_relaxed_in_r2scan": {"lattice_angstrom": [[3.81, 5.388, 0.0], [-7.62, 5.388, 0.0], [3.397, -1.964, 37.466]], "species": ["Nb", "Nb", "Nb", "Ir", "Ir", "Ir", "Ir", "Ir", "Ir", "Ir", "Ir", "Ir", "Ir", "Ir", "Nb", "Ir", "Nb", "Nb", "S", "Zn", "Zn", "S", "S", "S", "S", "S", "Zn", "Zn", "Zn", "Zn", "Zn", "Zn", "S", "S", "S", "S", "S", "S", "Zn", "Zn", "Zn", "S", "S", "S", "Zn", "Zn", "Zn", "S", "S", "S", "Zn", "Zn", "Zn", "S", "S", "S", "Zn", "Zn", "Zn", "S", "S", "S", "Zn", "Zn", "Zn", "S", "S", "S", "Zn", "Zn", "Zn", "S", "S", "S", "Zn", "Zn", "Zn", "S", "S", "S", "Zn", "Zn", "Zn", "Zn", "Zn", "S", "Zn", "S", "S", "S", "S", "S", "Zn", "Nb", "S", "Ir", "Nb", "Nb", "Ir", "Ir", "Ir", "Ir", "Ir", "Ir", "Ir", "Ir", "Nb", "Ir", "Ir", "Nb", "Ir", "Nb", "Ir", "Ir", "Ir", "Ir", "Ir", "Ir", "Nb", "Nb", "Nb", "Ir", "Ir", "Ir", "Ir", "Ir", "Ir", "Ir", "Ir", "Ir"], "cartesian_positions_angstrom": [[-5.291, 6.509, -16.026], [-0.164, 8.263, -15.96], [1.058, 4.715, -15.928], [3.605, 5.613, -15.971], [-1.449, 3.802, -15.922], [-2.717, 7.378, -15.941], [-3.368, 5.157, -14.65], [-2.102, 9.625, -14.62], [0.46, 2.414, -14.564], [-4.646, 8.733, -14.585], [-0.839, 6.106, -14.487], [1.756, 6.925, -14.444], [-5.251, 6.474, -13.305], [-0.215, 8.351, -13.227], [-1.494, 3.856, -13.228], [1.127, 4.664, -13.155], [3.716, 5.463, -13.189], [-2.75, 7.525, -13.085], [-3.713, 5.046, -12.078], [1.282, 6.856, -11.808], [-5.57, 8.169, -11.456], [-3.487, 9.358, -11.253], [-0.098, 3.953, -11.215], [-1.856, 6.832, -9.661], [-5.712, 6.821, -9.5], [1.877, 6.624, -9.565], [-3.746, 5.618, -9.408], [-3.751, 10.794, -9.414], [-0.116, 5.401, -9.349], [-1.899, 8.059, -7.71], [-1.94, 2.672, -7.681], [-5.708, 8.111, -7.571], [-3.81, 4.056, -7.698], [-3.792, 9.429, -7.561], [-0.033, 3.995, -7.54], [-1.909, 6.756, -5.744], [-5.7, 6.724, -5.7], [-1.923, 1.353, -5.738], [-3.792, 5.371, -5.732], [-7.623, 5.411, -5.684], [-0.022, 5.402, -5.685], [-3.81, 4.041, -3.81], [-3.81, 9.429, -3.81], [0.0, 4.041, -3.81], [-1.905, 8.082, -3.81], [-5.715, 8.082, -3.81], [-1.905, 2.694, -3.81], [-1.905, 6.735, -1.905], [-5.715, 6.735, -1.905], [-1.905, 1.347, -1.905], [-3.81, 5.388, -1.905], [-3.81, 10.776, -1.905], [0.0, 5.388, -1.905], [-3.81, 4.041, 0.0], [-3.81, 9.429, 0.0], [0.0, 4.041, 0.0], [-1.905, 8.082, 0.0], [-5.715, 8.082, 0.0], [-1.905, 2.694, 0.0], [-1.905, 6.735, 1.905], [-5.715, 6.735, 1.905], [-1.905, 1.347, 1.905], [-3.81, 5.388, 1.905], [-7.62, 5.388, 1.905], [0.0, 5.388, 1.905], [-3.81, 4.041, 3.81], [-3.81, 9.429, 3.81], [0.0, 4.041, 3.81], [-1.905, 8.082, 3.81], [-5.715, 8.082, 3.81], [-1.905, 2.694, 3.81], [-1.901, 6.739, 5.71], [-5.708, 6.748, 5.751], [-1.907, 1.349, 5.71], [-3.81, 5.402, 5.697], [-7.621, 5.394, 5.729], [0.009, 5.392, 5.694], [0.003, 3.978, 7.535], [-3.814, 4.053, 7.584], [-3.795, 9.447, 7.663], [-1.9, 8.135, 7.584], [-5.694, 8.073, 7.703], [-1.919, 2.649, 7.676], [0.085, 5.455, 9.277], [-3.865, 5.426, 9.458], [-1.892, 6.679, 9.411], [-3.809, 10.894, 9.494], [1.917, 6.754, 9.571], [-5.708, 6.861, 9.734], [-3.32, 3.831, 11.127], [-0.116, 4.131, 11.261], [-4.196, 9.815, 11.683], [-1.856, 6.752, 11.69], [1.657, 2.716, 12.246], [-5.168, 5.96, 12.767], [-1.818, 4.47, 12.925], [-4.478, 3.608, 13.148], [0.748, 5.472, 13.184], [-3.267, 8.188, 13.157], [-0.554, 0.936, 13.171], [-1.227, 6.774, 14.361], [0.064, 3.157, 14.468], [-2.49, 2.29, 14.483], [-3.748, 5.879, 14.579], [2.529, 4.095, 14.561], [-6.324, 4.979, 14.612], [-1.861, 4.519, 15.81], [-4.395, 3.606, 15.916], [0.646, 5.451, 15.901], [-3.128, 8.136, 15.909], [-5.672, 7.238, 15.969], [-0.603, 0.957, 15.911], [-3.761, 5.859, 17.317], [2.562, 4.102, 17.337], [-2.512, 2.296, 17.322], [-1.228, 6.772, 17.33], [-6.308, 4.975, 17.329], [0.04, 3.205, 17.33], [-5.68, 7.226, 18.65], [0.666, 5.434, 18.716], [-4.41, 3.639, 18.708], [-3.141, 8.125, 18.713], [-0.599, 0.946, 18.716], [-1.865, 4.531, 18.697], [-6.31, 4.988, 20.099], [0.044, 3.178, 20.086], [-1.235, 6.79, 20.086], [-3.787, 5.894, 20.096], [2.572, 4.076, 20.093], [-2.509, 2.28, 20.084]]}}], "notes_on_the_results": {"notes": ["in cells 1, 2 and 3 the two interfaces together are rich in the semiconductor's anions, as the search could choose among a face's endings and add atoms; a real contact with fewer to draw on could have another barrier", "the chemical potentials given are in the middle of the range that the two crystals allow; the search could add or remove atoms at those, as if from a reservoir, and the interface energy includes what that gained; had the two crystals been their only source, with pure elements left over, the same cells would give about 3.0 J/m², or less if those elements reacted in turn", "the calculated gap is 0.2 to 0.4 eV narrower than the measured one"]}, "run_times": ["structure search with the learned potential PET-MAD, 3 runs (86 to 139 atoms): 633 to 912 s each on 16 vCPUs (AMD EPYC).", "r²SCAN relaxation in our DFT code, 3 runs (86 to 139 atoms): 77 to 414 s each on 16 vCPUs (AMD EPYC).", "r²SCAN single point in our DFT code (86 atoms): 136 s on 16 vCPUs (AMD EPYC).", "r²SCAN single point in our DFT code, 2 runs (130 to 139 atoms): 175 to 358 s each on 16 vCPUs (AMD EPYC, Intel Xeon)."]}